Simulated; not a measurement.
{"formula": "Ti2GaN", "space_group": "P6_3/mmc", "property": "relaxed structure and ground state", "method": {"name": "r²SCAN0", "program": "dft", "in_general": "The crystal is relaxed with density functional theory in a plane-wave PAW code, using r²SCAN0, a hybrid of r²SCAN with a quarter of exact exchange, with spin. DFT starts from a learned potential's guess (PET-MAD or PET-OMat) where that lies near the starting structure, and from the starting structure too where the guess goes far. A few collinear magnetic orders are tried wherever a moment survives, and the relaxation keeps the starting symmetry unless such an order lowers it. All this is at 0 K, for perfectly ordered crystals, without zero-point energy, spin–orbit coupling, a Hubbard U or long-range dispersion forces. Here r²SCAN relaxes each crystal first and searches its magnetic orders. r²SCAN0 then relaxes it again on a coarser k-mesh, and its energy is corrected to the usual mesh by the change that r²SCAN shows between the two. In HSE06, where we tested it, that leaves an error of about 2 meV per atom in an insulator, and up to 20 in a metal. Where both functionals give a crystal no moments and a gap of over 0.15 eV, and r²SCAN shows that the coarser mesh displaces its structure, that is corrected in the same way."}, "notes": ["r²SCAN0 began from r²SCAN's result, and ran on a coarser k-mesh. Its energy is corrected to the usual mesh by the change that r²SCAN shows between the two, which in a metal leaves it uncertain by 5 to 20 meV per atom."], "values": {"volume_Å3_per_atom": 12.65, "density_g_per_cm3": 5.89, "formation_energy_eV_per_atom": -1.323, "band_gap_eV": 0.0, "magnetic_order": "none"}, "structure": {"cell": {"a": 2.971, "c": 13.232}, "sites": [["Ti", "4f", "1/3", "2/3", 0.5866], ["Ga", "2c", "1/3", "2/3", 0.25], ["N", "2a", 0, 0, 0]], "relaxed_in": "r²SCAN0", "starting_structure": "a calculated one from the Materials Project", "before_relaxation": {"space_group": "P6_3/mmc", "cell": {"a": 3.001, "c": 13.27}, "sites": [["Ti", "4f", "1/3", "2/3", 0.5872], ["Ga", "2c", "1/3", "2/3", 0.25], ["N", "2a", 0, 0, 0]]}}, "notes_on_the_results": {"notes": ["Relaxed Ti₂GaN: space group P6_3/mmc, 8 atoms in the primitive cell, 12.65 Å³ per atom, 5.89 g/cm³", "Neighbours: Ti has 3 N at 2.06 Å, 3 Ga at 2.76 Å and 9 Ti (3 at 2.86 and 6 at 2.97 Å). Ga has 6 Ti at 2.76 Å and 6 Ga at 2.97 Å [anticuboctahedron]. N has 6 Ti at 2.06 Å [NTi₆ octahedron].", "Formation energy: −1.323 eV per atom, from ω-Ti (space group P6/mmm, ferrimagnetic in the lowest state that our search found in r²SCAN0, unlike the real metal; r²SCAN0 puts this form 99 meV per atom lower than hcp Ti), α-Ga (space group Cmce) and N₂ molecules.", "Magnetism: no moments. No lower state with moments came from a search in r²SCAN, or from a start with high spins in r²SCAN0.", "r²SCAN had relaxed the crystal to 12.89 Å³ per atom.", "Band gap (r²SCAN0): none, so it is a metal."]}, "run_times": {"this_calculation": ["r²SCAN single point, 7 runs (8 atoms): from 4 s (432 k-points, light settings) to 12 s (1,156 k-points) on 4 vCPUs (AMD EPYC), summing to 51 s.", "r²SCAN relaxation (8 atoms, 432 k-points, 6 steps): 6 s on 4 vCPUs (AMD EPYC).", "r²SCAN relaxation (8 atoms, 1,156 k-points, 4 steps): 7 s on 16 vCPUs (AMD EPYC).", "r²SCAN0 single point, 3 runs (8 atoms, 162 k-points): from 26 s to 1.7 min (spin-polarised) on 16 vCPUs, summing to 2.8 min.", "PBEsol+U single point (8 atoms, 50 k-points, spin-polarised): 3 s on 4 vCPUs (AMD EPYC).", "PBEsol+U search for the lowest filling of the orbitals (8 atoms, 50 k-points, spin-polarised, light settings): 12 s on 4 vCPUs (AMD EPYC).", "PBEsol+U single point (8 atoms, 50 k-points, spin-polarised): 4 s on 4 vCPUs (AMD EPYC).", "r²SCAN0 single point, with its SCF unconverged, 2 runs (8 atoms, 162 k-points, spin-polarised): 30 to 50 s each on 16 vCPUs (AMD EPYC).", "r²SCAN0 relaxation (8 atoms, 162 k-points, 5 steps): 95 s on 16 vCPUs (AMD EPYC).", "Together these used 99 vCPU-minutes."]}}